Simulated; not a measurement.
{"formula": "BaReH9", "space_group": "Cmcm", "property": "electric field gradients and quadrupole couplings", "method": {"name": "r²SCAN", "program": "dft", "known_error": "In our tests on 74 crystals, 83 quadrupole couplings of various elements lay typically 10% from the measured ones, and within 25% four times in five, though small ones can be far off."}, "notes": ["The gradients are for atoms at rest. Vzz is the tensor's principal value of largest size. A coupling is the size of eQVzz/h, for the isotope's tabulated quadrupole moment Q (Stone, IAEA, INDC(NDS)-0833, 2021). A site's number counts its element's sites in the structure's order. The gradients are calculated with harder PAW data than usual, which can change the gradients at elements other than Re by about a tenth.", "Spin–orbit coupling is left out, which can move the gradients at and beside Re. In our tests it moved some heavy elements' by next to nothing, and Bi's in Bi₂Se₃ by over half.", "Our tests had no ²H.", "The remaining notes are on the crystal's structure and ground state.", "The gap in r²SCAN is typically 20 to 30% too narrow, by our tests.", "With spin–orbit coupling a gap in r²SCAN is usually too narrow, so it needn't be nearer the real one than the gap without."], "values": {"sites": {"Ba": {"Vzz_1e21_V_per_m2": -3.86, "asymmetry": 0.38, "isotope": "137Ba", "quadrupole_coupling_size_MHz": 22.0, "highest_NQR_line_MHz": 11.3}, "Re": {"Vzz_1e21_V_per_m2": 1.08, "asymmetry": 0.07, "Vzz_axis": "along c", "isotope": "187Re", "quadrupole_coupling_size_MHz": 50.5, "highest_NQR_line_MHz": 15.1}, "H1": {"Vzz_1e21_V_per_m2": 1.4, "asymmetry": 0.16, "isotope": "2H", "quadrupole_coupling_size_MHz": 0.096, "highest_NQR_line_MHz": 0.076}, "H2": {"Vzz_1e21_V_per_m2": 1.25, "asymmetry": 0.21, "isotope": "2H", "quadrupole_coupling_size_MHz": 0.087, "highest_NQR_line_MHz": 0.07}, "H3": {"Vzz_1e21_V_per_m2": 1.2, "asymmetry": 0.19, "isotope": "2H", "quadrupole_coupling_size_MHz": 0.083, "highest_NQR_line_MHz": 0.066}, "H4": {"Vzz_1e21_V_per_m2": 1.16, "asymmetry": 0.14, "isotope": "2H", "quadrupole_coupling_size_MHz": 0.08, "highest_NQR_line_MHz": 0.063}}}, "structure": {"cell": {"a": 5.287, "b": 9.145, "c": 9.363}, "sites": [["Ba", "4a", 0, 0, 0], ["Re", "4c", 0, 0.3334, 0.25], ["H", "4c", 0, 0.1527, 0.25], ["H", "8f", 0, 0.4234, 0.0946], ["H", "8g", 0.225, 0.4652, 0.25], ["H", "16h", 0.2281, 0.2656, 0.1411]], "relaxed_in": "r²SCAN", "starting_structure": "a calculated one from the Open Quantum Materials Database"}, "ground_state": {"method": "r²SCAN", "program": "dft", "energy_above_hull_meV_per_atom": 0, "magnetic_order": "none"}, "notes_on_the_results": {"notes": ["By Löwdin's projections, Re's d orbitals hold 6.00 electrons, and dxy + dx²−y² − (dxz + dyz)/2 − dz² is 0.00, with z along the axis of Vzz. These counts move charge from anions to cations, so they compare only between sites with like neighbours, and to about 0.03 electron. A positive imbalance makes Vzz more positive, but uneven p orbitals, which aren't counted, often outweigh it."]}, "run_times": {"this_property": ["r²SCAN single point with electric field gradients (22 atoms, 180 k-points, 800 eV cutoff): 24 s on 4 vCPUs (AMD EPYC).", "r²SCAN single point (22 atoms, 180 k-points): 16 s on 4 vCPUs (AMD EPYC).", "Together these used 2.7 vCPU-minutes."]}}